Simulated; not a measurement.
{"formula": "C14H15BrN2O", "space_group": "P2_1", "property": "refractive index and optical absorption", "method": {"name": "r²SCAN+rVV10 by independent particles, moved to HSE06's gap, without excitons, local fields, phonons or spin–orbit coupling", "program": "dft", "known_error": "In our tests on three crystals of molecules or rare-gas atoms the refractive index was 6 to 9% too high, partly because their relaxed cells are denser than the measured ones."}, "notes": ["Local fields, which are strong in a molecule or a molecular ion, would lower the index most along its bonds, and can halve the birefringence, though they hardly changed a carbonate's.", "The onsets rest on HSE06's gap, which is too narrow in such crystals, and leave out excitons, which lower a real edge and so take back much of that error, or reverse it. In our two tests, that gap lay 0.3 and 0.4 eV above the measured edge of absorption.", "Coordinates of k are in the reciprocal axes of the conventional cell.", "The remaining notes are on the crystal's structure and ground state.", "In a crystal of molecules, the gap in r²SCAN+rVV10 was typically 35 to 45% narrower than by G₀W₀ in our tests."], "structure": {"cell": {"a": 9.146, "b": 5.888, "c": 12.115, "beta": 98.83}, "sites": [["C", "2a", 0.0377, 0, 0.1794], ["C", "2a", 0.0544, 0.2575, 0.6601], ["C", "2a", 0.0744, 0.3435, 0.7835], ["C", "2a", 0.0737, 0.2115, 0.2291], ["C", "2a", 0.0879, 0.8023, 0.4184], ["C", "2a", 0.1096, 0.9338, 0.0908], ["C", "2a", 0.1763, 0.3532, 0.1906], ["C", "2a", 0.2146, 0.0717, 0.0525], ["C", "2a", 0.2243, 0.4454, 0.7586], ["C", "2a", 0.2453, 0.2816, 0.1023], ["C", "2a", 0.2583, 0.6823, 0.7847], ["C", "2a", 0.295, 0.2985, 0.5819], ["C", "2a", 0.4241, 0.4563, 0.5884], ["C", "2a", 0.448, 0.9196, 0.3456], ["H", "2a", 0.0219, 0.2683, 0.299], ["H", "2a", 0.0849, 0.0789, 0.6563], ["H", "2a", 0.0831, 0.7712, 0.0503], ["H", "2a", 0.095, 0.2036, 0.8425], ["H", "2a", 0.1067, 0.6401, 0.5633], ["H", "2a", 0.1282, 0.9735, 0.4056], ["H", "2a", 0.1733, 0.6824, 0.4003], ["H", "2a", 0.2022, 0.5177, 0.2287], ["H", "2a", 0.2448, 0.2662, 0.4954], ["H", "2a", 0.2695, 0.016, 0.984], ["H", "2a", 0.3171, 0.3388, 0.7958], ["H", "2a", 0.3292, 0.135, 0.6215], ["H", "2a", 0.3578, 0.0406, 0.3385], ["H", "2a", 0.4075, 0.6126, 0.5401], ["H", "2a", 0.4304, 0.7668, 0.2949], ["O", "2a", 0.0632, 0.7845, 0.5303], ["N", "2a", 0.1798, 0.4043, 0.6373], ["N", "2a", 0.2794, 0.8737, 0.8005], ["Br", "2a", 0.3824, 0.4786, 0.0475]], "relaxed_in": "r²SCAN+rVV10", "starting_structure": "a measured one from the Crystallography Open Database"}, "values": {"refractive_index_at_long_wavelengths": 1.72, "electronic_permittivity": 2.94, "refractive_index_at_589_nm": 1.75, "refractive_index_at_589_nm_by_polarisation": {"at 42° from c": 1.66, "along b": 1.78, "at 33° from a": 1.8}, "birefringence_at_long_wavelengths": 0.126, "birefringence_at_589_nm": 0.142, "abbe_number": 32, "onset_of_direct_absorption_at_1_per_μm_eV": 5.05, "onset_above_band_gap_eV": 0.01, "onset_of_direct_absorption_at_10_per_μm_eV": 5.25, "direct_absorption_at_589_nm_per_μm": 0, "efficiency_of_an_ideal_solar_cell_0.5_μm_thick_by_direct_absorption_percent": 0.0}, "ground_state": {"method": "r²SCAN+rVV10", "program": "dft", "energy_above_hull_meV_per_atom": 293, "magnetic_order": "none"}, "notes_on_the_results": {"notes": ["Every transition is moved up by 1.02 eV, which makes the least direct gap 5.05 eV, as in HSE06. That is also its band gap, to within 0.02 eV.", "The transition across r²SCAN+rVV10's least direct gap, at a point near k = (0.48, 0.42, −0.48), is weak: its Kane energy 2|p|²/m is 0.02 eV, as a mean over polarisations. The first transition at that point whose mean Kane energy is 1 eV or more lies 0.60 eV higher.", "The polarisations' onsets lie close together: their spread, from where one reaches 1 per μm to where all do, is 0.07 eV.", "Up to 12 eV, the mean ε₂, smoothed by 0.1 eV, has 5 peaks, of which the lowest in energy and the most prominent are 3.4 at 5.6 eV, 3.6 at 6.3 eV, 1.4 at 7.4 eV and 2.4 at 9.0 eV.", "The remaining notes are on the crystal's structure and ground state.", "Its volume ends 5% smaller than in the measured structure from which it began. The calculation leaves out thermal and zero-point expansion."]}, "run_times": {"this_property": ["HSE06 single point with band energies (66 atoms, 8 k-points, bands at 6 k-points): 28 s on 16 vCPUs (AMD EPYC).", "r²SCAN+rVV10 single point with independent-particle optics (66 atoms, 24 k-points, 12-point k-mesh for the optics, 252 bands, k·p interpolation between the k-points): 54 s on 16 vCPUs (Intel Xeon).", "r²SCAN+rVV10 single point with independent-particle optics (66 atoms, 24 k-points, 1 k-point for the optics, 99 empty bands): 24 s on 16 vCPUs (AMD EPYC).", "Together these used 28 vCPU-minutes."]}}